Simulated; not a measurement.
{"step": "MoF6* + Si(CH3)3* → MoF5* + SiF(CH3)3*", "face": "Mo(110)", "about": "Part of a network of reactions for the thermal atomic layer deposition of Mo on itself. The slab was cut from the crystal at rev-vdW-DF2's lattice (a = 3.149 Å), and is 6.7 Å thick, with its lowest 50% of atoms held. In rev-vdW-DF2's tests of this slab with Cl, CO and an adatom, a finer k-mesh than the energies' moved an energy of adsorption by up to 0.03 eV (1.5%), a wider cell (where the site was the same) by 0.02 eV (0.8%), and more held layers by 0.02 eV (0.9%), where the percentages are of those energies' mean size. ", "method": "Plane-wave PAW DFT in our DFT code. rev-vdW-DF2 made the structures and vibrations, from starts that learned potentials proposed, and r²SCAN+rVV10, optB88-vdW and RPBE are single points on those structures. optB88-vdW is close kin to rev-vdW-DF2, so their agreement shows little, and RPBE has no dispersion, so it binds large fragments too weakly. A star marks what is adsorbed. Each fragment is alone in its cell on a clean face, where a film that grows is crowded and rough. Energies are electronic, with no zero-point energy unless they say so. The slab is Mo100, with its lowest 50 atoms held, in a cell of 1.75 nm² by 25 Å, with a dipole correction. Its k-mesh is 2×2 shifted for structures and 3×3 for energies, which are extrapolated from a Gaussian smearing of 0.2 eV. Each energy had a search for lower electronic states. rev-vdW-DF2's also tested for a magnet, and the other methods have spin only where it found one. Wavenumbers are with the slab held still, so by the reduced mass the stretch of a bond to one of its atoms is too low, by up to about half where that atom is much the lighter. Reactants and products are each at their lowest found, and apart, from runs that aren't among those timed here. For a metal complex that any cycle doses, a whole silane, H2, O2, O3 and N2O, that is only among the forms in which it lands from the gas. Atoms count as bonded within 1.22 times the sum of their covalent radii plus 0.1 Å, and hollows of different stacking aren't told apart.", "search": "The learned potential PET-MAD began 36 scans and 80 guesses with the bonds half made, and refined the lowest. Another learned potential climbed from 32 copies of the lowest tops. DFT tried 3 of the lowest paths, and a lower one may exist. Moves between sites and conformers are taken to be faster than the step. One calculator jumped between all these structures, which is the likely cause of any warning on its trajectory's energy.", "known_errors": ["Against 15 barriers of small molecules on Ru, Rh, Ir and NiAl, derived from measurements (three are those of functionals that match molecular beams, one of them RPBE), the mean absolute error was 0.41 eV (46% of the mean size) in rev-vdW-DF2, 0.50 (55%) in r²SCAN+rVV10, 0.35 (39%) in optB88-vdW and 0.16 (18%) in RPBE. On average rev-vdW-DF2 put the 7 from the gas 0.56 eV (77%) too low, the 5 splittings on the surface 0.29 eV (31%) too low and the 3 recombinations 0.28 eV (22%) too high. In rev-vdW-DF2, 29 differences between them of over 0.2 eV (0.87 on average) were 58% off, and 86% had the right sign. So rev-vdW-DF2 missed our pass mark (0.2 eV and 25%, with differences under 50% off and 85% right in sign). RPBE met it. Trends between faces are barely tested. No measured case had a halogen, a precursor or a large ligand, or was on Mo or a silicide.", "In all 26 whole reactions that were checked against tabulated enthalpies (of metal halides, carbonyls and RuO₄), all four methods put the way from the gaseous precursor to the film too far uphill, by a mean 1.6 to 1.9 eV a molecule (47% to 57% of the mean size). Their spread doesn't show this error, and how it's shared among the steps is unknown.", "A random 162 steps were searched again on PET-MAD alone, about three times as hard and from another seed. In rev-vdW-DF2 its top was over 0.1 eV lower (about 14% of a typical barrier) in 24, and that much higher in 11. Only 10 of the lower ones were converged saddles that lead to the products, and those were at most 0.5 eV lower.", "As a test of the program alone, VASP made r²SCAN+rVV10 single points on the same structures for 1099 steps of smaller fragments without spin. Its barriers differed from our DFT code's by a mean 0.004 eV (0.6% of their mean size), and by at most 0.03."], "outcome": "On the lowest proposed path DFT couldn't converge this step's saddle, so the barrier is only an estimate, which may be too high or too low. The top is no stationary point: DFT relaxed it with its reacting coordinates held where PET-MAD's path was highest, and with springs on any other bond within the adsorbate that was about to part. ", "reaction_energy_eV": {"rev-vdW-DF2": -1.33, "r²SCAN+rVV10": -1.24, "optB88-vdW": -1.41, "RPBE": -1.68, "range": "0.44 eV, 31% of their mean size (0.17 eV without RPBE)", "signs": "agree"}, "in_rev-vdW-DF2": {"apart": {"MoF6*": "Mo to 2 Mo; F to 1 Mo (×4)", "Si(CH3)3*": "C to 1 Mo (×2); H to 1 Mo (×2); Si to 3 Mo", "MoF5*": "Mo to 4 Mo; F to 1 Mo (×4)", "SiF(CH3)3*": "F to 1 Mo"}, "at_the_top": {"bonds_to_the_slab_Å": {"F5–Mo(s)": [2.14], "F6–Mo(s)": [2.11], "F7–Mo(s)": [2.09], "Si12–Mo(s)": [2.62, 2.75, 2.93], "C13–Mo(s)": [2.64], "H15–Mo(s)": [2.15], "C17–Mo(s)": [2.6], "H18–Mo(s)": [2.09]}, "own_bonds_Å": {"Mo1–F2": 1.88, "Mo1–F3": 1.87, "Mo1–F4": 1.87, "Mo1–F5": 2.01, "Mo1–F6": 2.21, "Mo1–F7": 2.09, "C8–Si12": 1.9, "Si12–C13": 1.92, "Si12–C17": 1.96}, "bader_charge_e": -1.6, "bader_charges_e": {"Mo1": 2.47, "F2": -0.59, "F3": -0.58, "F4": -0.6, "F5": -0.7, "F6": -0.74, "F7": -0.72, "C8": -0.68, "Si12": 1.8, "C13": -0.74, "C17": -0.71}, "work_function_eV": {"clean": 4.84, "with_it": 5.11}, "d_band_centre_of_the_bonded_atoms_when_clean_eV": -0.2, "moment_of_the_cell_μB": 1.73, "largest_move_of_a_slab_atom_Å": 0.15, "wavenumbers_cm-1": "15 48 53 69 85 87 106 114 116 138 144 152 167 179 195 198 203 209 229 235 244 271 279 285 288 301 331 365 389 412 560 589 599 619 656 663 686 704 721 776 803 824 1223 1269 1282 1297 1319 1391 1398 1407 1435 2515 2536 2931 2942 2966 3007 3020 3040 3074"}}, "notes": ["MoF6* is taken as it lands from the gas, with no full bond from its Mo to the slab. A form with one may be much lower, and may be the one in which it lands on another face.", "SiF(CH3)3* is taken as it lands from the gas, with no full bond from its Si to the slab. A form with one may be much lower, and may be the one in which it lands on another face.", "Whatever has over nine atoms other than H is in a wider cell than the rest. Each energy is taken against its own cell's clean slab.", "Past the top further bonds part, to give MoF4* + SiF(CH3)2* + CH3* + F*, so the path doesn't end at the equation's products, and any backward rate follows only from detailed balance."], "notes_on_the_results": {"doubts": ["The minimum just before the top, with the reactants side by side, lies 0.24 eV below them apart, so the barrier from there is that much higher."]}, "run_times": ["a search for a fragment's poses with the learned potential PET-MAD (107 atoms): 594 s on 16 vCPUs (AMD EPYC).", "a search for a step's saddles with the learned potential PET-MAD (120 atoms): 7,633 s on 16 vCPUs (Intel Xeon).", "a run of our DFT code that needed more memory (120 atoms): 13,365 s on 16 vCPUs (AMD EPYC).", "rev-vdW-DF2 search for a saddle and its ends in our DFT code, with the learned potential PET-MAD choosing the steps (120 atoms): 34,439 s on 32 vCPUs (Intel Xeon).", "rev-vdW-DF2 relaxation of a slab in our DFT code (100 atoms): 112 s on 16 vCPUs (AMD EPYC).", "rev-vdW-DF2 single point on a slab in our DFT code, with a search for lower electronic states, 2 runs (100 atoms): 64 to 610 s each on 16 vCPUs (AMD EPYC).", "r²SCAN+rVV10 single point on a slab in our DFT code, with a search for lower electronic states (100 atoms): 253 s on 16 vCPUs (AMD EPYC).", "optB88-vdW single point on a slab in our DFT code, with a search for lower electronic states (100 atoms): 78 s on 16 vCPUs (AMD EPYC).", "RPBE single point on a slab in our DFT code, with a search for lower electronic states (100 atoms): 63 s on 16 vCPUs (AMD EPYC).", "searches for saddles and their ends with a learned potential, and not DFT (120 atoms): 41 s on one shared H100.", "rev-vdW-DF2 single point on a slab in our DFT code, with a search for lower electronic states (120 atoms): 354 s on 32 vCPUs (AMD EPYC).", "r²SCAN+rVV10 single point on a slab in our DFT code, with a search for lower electronic states (120 atoms): 477 s on 32 vCPUs (AMD EPYC).", "optB88-vdW single point on a slab in our DFT code, with a search for lower electronic states (120 atoms): 289 s on 32 vCPUs (AMD EPYC).", "RPBE single point on a slab in our DFT code, with a search for lower electronic states (120 atoms): 215 s on 32 vCPUs (AMD EPYC).", "rev-vdW-DF2 force constants of an adsorbate by finite differences in our DFT code, 4 runs (120 atoms): 2,294 to 3,280 s each on 16 vCPUs (AMD EPYC, Intel Xeon)."]}